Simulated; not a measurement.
{"formula": "Cu3Au8Al2", "space_group": "C2/m", "property": "Mössbauer parameters", "of": {"nucleus": "197Au"}, "method": {"name": "r²SCAN", "program": "dft", "known_error": "Those of linear gold(I) were 11 to 38% too small, and those of square-planar gold(III) up to 1.9 mm/s off, most of all where the measured one is near zero."}, "notes": ["Spin–orbit coupling is left out, which can move the gradients at and beside Au. In our tests it moved some heavy elements' by next to nothing, and Bi's in Bi₂Se₃ by over half."], "values": {"sites": {"Au1": {"isomer_shift_mm_per_s": null, "quadrupole_splitting_mm_per_s": 1.56, "Vzz_1e21_V_per_m2": 14.3, "asymmetry": 0.39, "Vzz_axis": "along b"}, "Au2": {"isomer_shift_mm_per_s": null, "quadrupole_splitting_mm_per_s": 1.41, "Vzz_1e21_V_per_m2": 12.6, "asymmetry": 0.58, "Vzz_axis": "along b"}, "Au3": {"isomer_shift_mm_per_s": null, "quadrupole_splitting_mm_per_s": -1.01, "Vzz_1e21_V_per_m2": -9.31, "asymmetry": 0.39, "Vzz_axis": "at 30° to its shortest bond (to Al)"}}}, "structure": {"cell": {"a": 10.889, "b": 7.328, "c": 5.522, "beta": 99.38}, "sites": [["Cu", "2a", 0, 0, 0], ["Cu", "4h", 0, 0.1673, 0.5], ["Au", "4i", 0.1941, 0, 0.3206], ["Au", "4i", 0.4133, 0, 0.6505], ["Au", "8j", 0.1222, 0.3035, 0.9184], ["Al", "4i", 0.1955, 0, 0.7761]], "relaxed_in": "r²SCAN", "starting_structure": "a calculated one from the Alexandria database"}, "ground_state": {"method": "r²SCAN", "program": "dft", "energy_above_hull_meV_per_atom": 59, "magnetic_order": "none"}, "notes_on_the_results": {"notes": ["The parameters are for atoms at rest. Velocities are for the γ ray of 77.3 keV. The splitting has the sign of eQVzz, for the ground level's tabulated quadrupole moment Q of +547 mb (Stone, IAEA, INDC(NDS)-0833, 2021). A site's number counts its element's sites in the structure's order.", "At Au1 the isomer shift comes out as +2.26 mm/s.", "At Au2 the isomer shift comes out as +1.86 mm/s.", "At Au3 the isomer shift comes out as +1.79 mm/s.", "By Löwdin's projections in the DFT code, Au1's d orbitals hold 9.74 electrons, and dxy + dx²−y² − (dxz + dyz)/2 − dz² is −0.10, with z along the axis of Vzz; Au2's d orbitals hold 9.73 electrons, and dxy + dx²−y² − (dxz + dyz)/2 − dz² is −0.07, with z along the axis of Vzz; Au3's d orbitals hold 9.71 electrons, and dxy + dx²−y² − (dxz + dyz)/2 − dz² is +0.06, with z along the axis of Vzz. These counts move charge from anions to cations, so they compare only between sites with like neighbours, and to about 0.03 electron. A positive imbalance makes Vzz more positive, but uneven p orbitals, which aren't counted, often outweigh it.", "The isomer shift is against a source in Pt, from the density at the nucleus by a straight line that is fitted to the measured shifts of 12 sites. It misses those by nearly a fifth of their range, so the shift isn't given as a value."]}, "run_times": {"this_property": ["r²SCAN single point with electric field gradients (13 atoms, 972 k-points): 72 s on 16 vCPUs (Intel Xeon).", "r²SCAN single point with electric field gradients on a coarser k-mesh as a check (13 atoms, 448 k-points): 89 s on 4 vCPUs (Intel Xeon).", "r²SCAN single point (13 atoms, 448 k-points): 50 s on 16 vCPUs (Intel Xeon).", "Together these used 38 vCPU-minutes."]}}